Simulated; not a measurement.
{"molecule": "HfCpH", "what": "The cross section and rate for the ionisation of (cyclopentadienyl)hydridohafnium by electrons, with its polarisability, in the gas", "formula": "C5H6Hf", "ligands": {"Cp": "cyclopentadienyl"}, "about": "Each species is calculated as one molecule in vacuum, in its lowest form found. Molecules are chosen to fill series, and some have never been made.", "series": ["The ions of MCpH, in the gas", "The ions of HfHX, in the gas", "The ions of HfCpX, in the gas", "The ions of HfCpₙH, in the gas", "The ions of HfCp₂₋ₙHₙ, in the gas", "The ions of HfCpHₙ, in the gas"], "method": {"structure": "The lowest form found of the neutral, a singlet, from starts that the learned potential OrbMol-v2 proposed. It was relaxed in ωB97X-D3(BJ), in PySCF.", "cross_section": "The binary-encounter-Bethe (BEB) model of Kim and Rudd (Phys. Rev. A 50, 3954), a formula with no fitted constant, on the binding and kinetic energies of Hartree–Fock orbitals from PySCF 2.15.1. Those are in def2-TZVP. The level with the largest share (97%) of the orbital that ωB97X-D3(BJ)'s ion lacks is moved to ωB97M-V's vertical ionisation energy, as is any that lies above that, and the others keep Hartree–Fock's energies, which are often too deep. The rates depend strongly on those levels, so they're rougher than the peak. It's the total over all the ions that a collision gives, but leaves out excitation followed by autoionisation. Orbitals of like energies are listed together. Atoms beyond Ne have that basis uncontracted, and SBKJC core potentials, after Huo and Kim (Chem. Phys. Lett. 319, 576). Ionisation from those cores is left out.", "on_G₀W₀'s_levels": "The same sum, on ωB97X-D3(BJ)'s orbitals in that basis, with their binding energies from PySCF's G₀W₀ (density-fitted, by analytic continuation), and with no level moved. Each estimates a band of the photoelectron spectrum, without spin–orbit coupling, though beyond about 20 eV a real band often breaks up into satellites. Levels that DFT puts deeper than 40 eV only keep DFT's energies, and are marked so. A level's make-up is Löwdin's, in the free atoms' orbitals. Each spin has levels of its own, which only roughly stand for the ion's multiplets.", "dipole_and_polarisability": "ωB97M-V without its VV10 term, in PySCF, with all electrons in x2c-TZVPPall and diffuse functions. The polarisability is the electronic part alone, from the dipole in small static fields."}, "checks_against_measurements": ["On 1 measured peak cross section of a transition metal's compound, BEB on Hartree–Fock's levels is off by 0.30 Å² (2.0%), but that is too few to judge. BEB on G₀W₀'s levels is off by 9.7%.", "The rates, and the cross sections away from the peak, aren't checked.", "On 23 measured first photoelectron bands of transition metals' compounds (mostly closed shells), G₀W₀ is off by a mean of 0.25 eV (2.6%) and at most 0.7 eV, which passes the limit of 5% that was set beforehand. Their deeper levels aren't checked.", "On 16 measured polarisabilities (of hydrides, halides, three metallocenes and OsO4), ωB97M-V is off by a mean of 0.31 Å³ (3.6%), which passes the limit of 6% that was set beforehand, as do its trends. It had no case like this one, so this counts as unchecked."], "doubts": ["Some of these results are doubtful; see the notes after them."], "vertical_ionisation_energy_eV": {"ωB97M-V": 6.6, "PBE0-D3(BJ)": 6.57, "r²SCAN-D4": 6.69, "B2GP-PLYP-D3(BJ)": 6.48, "CCSD(T)": 6.56}, "Hartree–Fock_orbitals_[binding_eV,kinetic_eV,electrons]": [[6.8, 24.2, 2, "moved to the ionisation energy"], [9.5, 28.6, 4], [10.3, 16.3, 2], [14.7, 36.9, 4], [15.2, 24.7, 2], [15.4, 34.4, 4], [19.7, 26.1, 2], [20.5, 35.8, 4], [26.6, 41.4, 4], [32.3, 38.9, 2], [43.6, 43.5, 4], [44.4, 42.7, 2], [80.5, 33.1, 2], [305.9, 435.9, 10]], "BEB_cross_section_Å²": {"8 eV": 0.602, "10 eV": 1.56, "12 eV": 3.16, "15 eV": 5.24, "20 eV": 8.69, "30 eV": 13.2, "50 eV": 16.4, "70 eV": 16.8, "100 eV": 15.9, "200 eV": 12.3, "500 eV": 7.09, "1000 eV": 4.27}, "its_peak": {"eV": 65, "Å²": 16.8}, "BEB_rate_coefficient_for_Maxwellian_electrons_m³_per_s": {"kT = 2 eV": {"value": 1.9e-15, "with_the_methods'_highest_and_lowest_ionisation_energies": [1.8e-15, 2.1e-15]}, "kT = 3 eV": {"value": 9.1e-15, "with_the_methods'_highest_and_lowest_ionisation_energies": [8.9e-15, 9.6e-15]}, "kT = 5 eV": {"value": 3.9e-14, "with_the_methods'_highest_and_lowest_ionisation_energies": [3.8e-14, 4e-14]}, "kT = 10 eV": {"value": 1.5e-13, "with_the_methods'_highest_and_lowest_ionisation_energies": [1.5e-13, 1.5e-13]}}, "on_G₀W₀'s_levels": {"G₀W₀_levels_[binding_eV,kinetic_eV,electrons,make-up]": [[6.3, 23.5, 2, "59% Hf 5d, 37% Hf 6s"], [9.5, 30.2, 4, "86% C 2p"], [9.8, 17.1, 2, "62% H 1s"], [13.6, 37.4, 4, "78% C 2p"], [13.9, 25.4, 2, "86% C 2p"], [14.2, 35.4, 4, "70% C 2p, 27% H 1s"], [18.0, 26.4, 2, "56% C 2p, 29% H 1s"], [18.4, 36.7, 4, "49% C 2p, 25% C 2s"], [22.9, 42.2, 4, "54% C 2s, 29% C 2p"], [27.4, 39.4, 2, "62% C 2s, 24% C 2p"], [40.5, 43.4, 6, "98% Hf 5p", "DFT's"], [72.8, 33.6, 2, "98% Hf 5s", "DFT's"], [280.0, 435.4, 10, "99% C 1s", "DFT's"]], "BEB_cross_section_Å²": {"8 eV": 0.819, "10 eV": 1.89, "12 eV": 3.61, "15 eV": 6.05, "20 eV": 9.93, "30 eV": 14.9, "50 eV": 18.2, "70 eV": 18.5, "100 eV": 17.5, "200 eV": 13.4, "500 eV": 7.71, "1000 eV": 4.63}, "its_peak": {"eV": 64, "Å²": 18.6}, "BEB_rate_coefficient_for_Maxwellian_electrons_m³_per_s": {"kT = 2 eV": 2.4e-15, "kT = 3 eV": 1.1e-14, "kT = 5 eV": 4.5e-14, "kT = 10 eV": 1.7e-13}, "agreement": "Its first level, at 6.32 eV, is 3% below ωB97M-V's vertical ionisation energy without its spin–orbit shift. Its peak is 11% above that on Hartree–Fock's levels, and its rate at kT = 3 eV is 18% above theirs."}, "in_ωB97M-V": {"dipole_moment_D": 2.55, "mean_polarisability_Å³": 16.9}, "atoms_in_ωB97X-D3(BJ)_Å": "Hf 0.000 0.000 0.000; C 0.929 -2.272 0.624; C 1.444 -1.347 1.557; C 2.294 -0.455 0.865; C 2.302 -0.832 -0.500; C 1.457 -1.955 -0.645; H 0.243 -3.078 0.842; H 1.231 -1.330 2.616; H 2.855 0.358 1.303; H 2.868 -0.357 -1.288; H 1.252 -2.481 -1.566; H -1.417 1.202 -0.325", "notes_on_the_results": {"doubts": ["The methods disagree on the spin of HfCpH: the triplet is lower in r²SCAN-D4, by up to 0.05 eV. The relaxed HfCpH is taken as the singlet in every method.", "In ωB97M-V, HfCpH is a mixture of spins (⟨S²⟩ is 0.52, against 0.00 for a pure singlet), and no energy is corrected for that.", "HfCpH keeps 1 imaginary mode, of up to 66i cm⁻¹, which pushing the atoms that way didn't remove."]}, "run_times": ["ωB97X-D3(BJ) relaxations of a neutral species, with its vibrations, and its single points in four functionals and with spin–orbit coupling, and its ions at that structure, its Hartree–Fock orbitals and its dipole in small fields, in PySCF (12 atoms): 1,942 s on 8 vCPUs (AMD EPYC).", "ωB97X-D3(BJ) single points of a neutral and its cation, with the neutral's Hartree–Fock orbitals and G0W0 levels, in PySCF (12 atoms): 269 s on 8 vCPUs (AMD EPYC)."]}